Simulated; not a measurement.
{"formula": "Sc6Rh2Al", "space_group": "Immm", "property": "optical response and colour of a metal", "method": {"name": "r²SCAN", "program": "dft", "known_error": "In our tests on 21 metals, its reflectance near 633 nm missed the measured one by 4 percentage points in the median, but by 19 to 28 in copper, TiN and AuAl₂, and in an earlier test by 38 in VN."}, "notes": ["The spectrum is that of independent particles, without local fields or spin–orbit coupling. The free electrons' damping isn't calculated, but taken as 0.1 eV. The transitions between bands are smeared by 0.1 eV, and their lifetimes, which would smooth peaks and dips, are left out.", "A reflectance is a flat surface's at normal incidence, and the colour is that of its mirror reflection in daylight. They and ε are means over polarisations. The film is free-standing and has that mean ε, and the sunlight is AM1.5G. The sphere is far smaller than the wavelength, and a value for a range is a mean over photon energy.", "The lowest plasmon is taken as the first energy at which ε₁ rises through zero with an ε₂ under 2, or under 5 if that zero is sharp. The strongest peak of energy loss can lie far higher. Over 8 eV ε₁ often grazes zero, so the plasmon can be many eV wide, and another zero could have counted. Its energy hasn't been tested against measurement."], "structure": {"cell": {"a": 8.812, "b": 8.776, "c": 9.623}, "sites": [["Sc", "8l", 0, 0.2004, 0.1719], ["Sc", "8m", 0.3008, 0, 0.2394], ["Sc", "8n", 0.3175, 0.2848, 0], ["Rh", "4e", 0.1694, 0, 0], ["Rh", "4i", 0, 0, 0.3624], ["Al", "2b", 0, 0.5, 0.5], ["Al", "2d", 0.5, 0, 0.5]], "relaxed_in": "r²SCAN", "starting_structure": "a calculated one from the Alexandria database"}, "values": {"unscreened_plasma_energy_of_free_electrons_eV": 1.54, "least_unscreened_plasma_energy_over_polarisations_eV": 1.31, "polarisation_of_plasmon_and_onset": "along b", "lowest_plasmon_eV": 12.58, "interband_onset_eV": null, "reflectance_percent": {"450 nm": 49, "550 nm": 53, "633 nm": 56, "650 nm": 56}, "permittivity_at_633_nm": {"ε1": -3.3, "ε2": 20}, "interband_ε2": {"0.5 eV": 58, "0.75 eV": 50, "1 eV": 43, "1.25 eV": 34, "1.5 eV": 29, "2 eV": 19, "3 eV": 11, "5 eV": 7.5}, "plasmonic_quality_−ε1/ε2_at_633_nm": 0.17, "colour_CIELAB": {"L*": 78, "a*": 1, "b*": 5, "C*": 5}, "sunlight_absorbed_by_an_opaque_piece_percent": 42, "daylight_through_a_10_nm_film_percent": 27, "width_of_hyperbolic_range_eV": 0.0, "absorption_of_a_small_sphere_in_water_um2_per_um3": {"400 to 700 nm": 18, "700 to 1350 nm": 4.9}, "mean_interband_ε2_from_800_to_2500_nm": 42}, "ground_state": {"method": "r²SCAN", "program": "dft", "energy_above_hull_meV_per_atom": 18, "magnetic_order": "none"}, "notes_on_the_results": {"notes": ["The free electrons' plasma energy is 1.54 eV (1.5 along a, 1.8 along b and 1.3 along c). The plasmon is given for light polarised along b, where the crystal conducts best. That polarisation's ε₁ first rises through zero at 0.59 eV, but with an ε₂ of 49 that is too damped to count as a plasmon. The lowest zero that is sharp, or has little loss, is the plasmon at 12.58 eV.", "For light polarised along b, the ε₂ of the transitions between bands is already over 1 at 0.3 eV, the lowest energy that is looked at, so no onset is given. A clear window, in which it stays under 1 just above the plasmon, is looked for only where the plasmon lies under 5 eV.", "At 633 nm, by axis, ε is 1.9 + 17i along a, −2.0 + 19i along b and −10 + 23i along c. Depending on the polarisation, it reflects 49% along a, 55% along b and 65% along c, a contrast of 16 points.", "The absorption of a small sphere of it in water has no strong, clear peak between 0.5 and 5 eV, but rises to 69 μm² per μm³ by 5 eV. The sphere's plasmon needs ε₁ near −3.5 and a small ε₂.", "From 2.69 eV to 3.61 eV, ε₁ is negative for one polarisation and positive for another, and that is the widest of several such stretches. But to count as hyperbolic it has to be larger in size than ε₂ in both, and no such range is 0.05 eV wide. Within that stretch it comes nearest at 3.00 eV, where ε is −1.4 + 13i along a, 1.4 + 11i along b and −2.3 + 9.6i along c."]}, "run_times": {"this_property": ["r²SCAN single point with independent-particle optics (18 atoms, 192 k-points, 48-point k-mesh for the optics, 290 bands, k·p interpolation between the k-points): 32 s on 16 vCPUs (AMD EPYC)."]}}